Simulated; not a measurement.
{"formula": "NbFeIr2", "space_group": "P4/mmm", "property": "magnetic ground state among collinear orders", "method": {"name": "r²SCAN", "program": "dft", "known_error": "On metals of V to Ni other than oxides and halides in our tests, it told rightly whether a magnet has a net moment or is an antiferromagnet in 82 of 96, made strong magnets' net moments 14% too large on average, and gave moments to 13 of 22 that have no magnetic order. Its competing phases and elements may have used any of our builds. Put on one zero, their energies agreed within 0.13 meV per atom in nine of ten, but about one magnetic run in fifty ended in another state."}, "notes": ["The moments are spins alone, and a site's is that within a sphere whose radius is about 0.4 of its atom's shortest bond.", "The values with spin–orbit coupling rest on a further run, with no atom moved and the spins started along c. All the others leave it out.", "r²SCAN puts the magnetic metals Cr, Fe and Co too low in energy beside many of their compounds, so one that has been made can seem unstable, most of all where that element is among its competing phases.", "Plain r²SCAN's moments in the antiferromagnetic metals that we tested were about right where the measured ones are large, but 1 to 2 μB too high where those are about 2 μB or less. Plain r²SCAN also gives moments, small or large, to many metals that have no magnetic order."], "caution": "Some of these results are doubtful; see the notes after them.", "structure": {"cell": {"a": 3.953, "c": 3.699}, "sites": [["Nb", "1a", 0, 0, 0], ["Fe", "1c", 0.5, 0.5, 0], ["Ir", "2e", 0, 0.5, 0.5]], "relaxed_in": "r²SCAN", "starting_structure": "a calculated one from the Alexandria database"}, "values": {"magnetic_order": "antiferromagnetic", "kind_of_order_is_decided_in_this_method": true, "net_moment_μB_per_formula_unit": 0.0, "site_moments_μB": {"Fe": [2.78, -2.78]}, "with_spin_orbit": {"sizes_of_spin_moments_μB": {"Fe": 2.76}}, "without_it_on_the_same_k_points": {"sizes_of_spin_moments_μB": {"Fe": 2.78}}, "list_of_orders": [{"order": "the ground state's order (spins opposed in none of the Fe–Fe pairs at 3.73 Å and all at 3.94 Å)", "energy_meV_per_magnetic_atom": -62}, {"order": "spins opposed in all of the Fe–Fe pairs at 3.73 Å and none at 3.94 Å", "energy_meV_per_magnetic_atom": -24}, {"order": "spins opposed in none of the Fe–Fe pairs at 3.73 Å and half at 3.94 Å", "energy_meV_per_magnetic_atom": -3.9}, {"order": "parallel spins", "energy_meV_per_magnetic_atom": 0}]}, "ground_state": {"method": "r²SCAN", "program": "dft", "energy_above_hull_meV_per_atom": 36}, "notes_on_the_results": {"notes": ["By their coarse meshes of k-points, the list's energies can be several meV off.", "Spins are parallel out to 3.70 Å, and opposed in all of the Fe–Fe pairs at 3.95 Å and in all at 5.41 Å. The spins form alternating (110) layers, 2.8 Å apart.", "This is the lowest state found from eight collinear starts. The list's distances and energies, per Fe, are from rougher runs with fewer k-points, on the structure relaxed from parallel spins. With the two compared states relaxed and with the full k-points, this state lies 68 meV per Fe below parallel spins. The list leaves out further states, from +71 up."]}}